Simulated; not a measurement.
{"formula": "BaAg2SnTe3S", "space_group": "P1", "property": "orbital make-up of the electronic states", "method": {"name": "r²SCAN+rVV10, with Löwdin's projections of the states", "program": "our DFT code", "known_error": "In our tests on 61 crystals, our DFT code and VASP agreed within 0.05 eV on a centre and 1 point on a share nine times in ten, but another choice of orbitals often changes a share by 10 to 60% of itself, and typically moves a centre by 0.1 eV, or by 0.3 for an early metal's d and 0.7 for a metal's p."}, "notes": ["Our DFT code projects the states on free atoms' orbitals, made orthogonal by Löwdin's method, and our own script averages over energy, so counts and shares are approximate.", "A shell's centre is the mean energy of the middle 80% of its filled states, over all its element's atoms, and its marks are the means around their 10% and 90% points. Its count includes its share of the bonds, so a formally empty shell has one too.", "The shares of the highest filled and the lowest empty state are means over any states that are degenerate with them. Those within 0.3 eV can differ, since a flatter band nearby can outweigh that state.", "The rest of the states lies in shells that aren't named, such as most elements' outer s, or in no orbital, as between the atoms. Most metals' empty p shells aren't projected on, so their neighbours' counts and shares take in part of that weight.", "The empty d shell of Ba is projected on for the shares, and not for the counts.", "The d shell of Ba is wide enough to take in part of the neighbours' states, so its weight in the filled states can be too high.", "These states are calculated without spin–orbit coupling, which would split Ba 5p, Sn 5p and Te 5p.", "The remaining notes are on the crystal's structure and ground state.", "r²SCAN+rVV10 puts Cu's and Ag's filled d levels too high, so such a compound's gap is typically 0.6 to 1.1 eV too narrow, and can close."], "caution": "The crystal's structure or ground state is in some doubt; see the notes after the results.", "structure": {"cell": {"a": 6.912, "b": 6.779, "c": 6.979, "alpha": 109.98, "beta": 116.33, "gamma": 101.41}, "sites": [["Ag", "1a", 0, 0, 0], ["Ag", "1a", 0.3973, 0.4236, 0.1757], ["Ba", "1a", 0.1576, 0.7306, 0.502], ["Sn", "1a", 0.7132, 0.1859, 0.5116], ["Te", "1a", 0.0961, 0.5794, 0.9205], ["Te", "1a", 0.3243, 0.2535, 0.4969], ["Te", "1a", 0.6582, 0.1785, 0.0923], ["S", "1a", 0.7365, 0.8468, 0.5468]], "relaxed_in": "r²SCAN+rVV10", "starting_structure": "a calculated one from the Open Quantum Materials Database"}, "values": {"filled_shells": {"Ag 4d": {"electrons_per_atom": 9.9, "centre_eV": -4.27, "lower_mark_eV": -5.1, "upper_mark_eV": -2.8}, "Ba 5p": {"electrons_per_atom": 6.0, "centre_eV": -13.9, "lower_mark_eV": -14.1, "upper_mark_eV": -13.2}, "Sn 5s": {"electrons_per_atom": 1.3, "centre_eV": -8.7, "lower_mark_eV": -13.1, "upper_mark_eV": -5.7}, "Sn 5p": {"electrons_per_atom": 2.2, "centre_eV": null, "lower_mark_eV": null, "upper_mark_eV": -2.5}, "Te 5s": {"electrons_per_atom": 1.8, "centre_eV": -11.36, "lower_mark_eV": -12.2, "upper_mark_eV": -7.6}, "Te 5p": {"electrons_per_atom": 4.7, "centre_eV": -2.74, "lower_mark_eV": -5.3, "upper_mark_eV": -1.1}, "S 3p": {"electrons_per_atom": 4.9, "centre_eV": -3.5, "lower_mark_eV": -5.9, "upper_mark_eV": -1.6}}, "shares_within_0.3_eV_of_the_valence_band_top_percent": {"Te 5p": 60, "Ag 4d": 18, "S 3p": 12, "Sn 5p": 1, "Sn 5s": 1, "Ba 5d": 1, "Te 5s": 1, "the rest": 6}, "shares_within_0.3_eV_of_the_conduction_band_bottom_percent": {"Te 5p": 37, "Sn 5s": 30, "Ba 5d": 12, "S 3p": 9, "Ag 4d": 3, "Sn 5p": 1, "the rest": 9}, "shares_of_the_highest_filled_state_percent": {"Te 5p": 59, "Ag 4d": 18, "S 3p": 14, "Sn 5s": 2, "Ba 5d": 2, "the rest": 5}, "shares_of_the_lowest_empty_state_percent": {"Te 5p": 34, "Sn 5s": 30, "Ba 5d": 15, "S 3p": 8, "Ag 4d": 3, "the rest": 9}}, "ground_state": {"method": "r²SCAN+rVV10", "program": "our DFT code", "energy_above_hull_meV_per_atom": 55, "magnetic_order": "none"}, "notes_on_the_results": {"notes": ["Part of Sn 5p lies far down, among the s bands, which pull its lower mark down to −12.1 eV, and can pull its centre too, which comes out at −5.45 eV, so neither is given as a value.", "Energies are from the valence-band top, and states are counted down to −12 eV, or −17 for Ba 5p, Sn 5s, Sn 5p, Te 5s, Te 5p and S 3p. A shell may have gaps between its marks, so its centre is a mean and needn't be a level. Weight in a distant band can pull a mark far out, and the centre too.", "The highest energy at which Ba 5p holds most of the states is −13.81 eV, and the next band begins 0.15 eV above that.", "The remaining notes are on the crystal's structure and ground state.", "The crystal's relaxation moved far from the starting structure."]}, "run_times": {"this_property": ["Our DFT code, r²SCAN+rVV10 single point with density of states, 2 runs (8 atoms, 150 k-points, 10×10×10 k-mesh for the density of states): 2.0 min each on 16 vCPUs (AMD EPYC).", "Of these, the runs added for the analysis of the shells (methods run: r²SCAN+rVV10) used 32 vCPU-minutes.", "Of these, the runs added for the analysis of the band edges (methods run: r²SCAN+rVV10) used 32 vCPU-minutes.", "A calculation may also rest on runs that weren't added for it."]}}